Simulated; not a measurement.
{"formula": "MoIr2Pt", "space_group": "Ama2", "property": "plasma frequency and Fermi velocity", "method": {"name": "r²SCAN", "program": "The DFT code and BoltzTraP2 26.3.1", "known_error": "In our tests on 28 metals, its plasma frequencies missed the measured ones by 13% in the median and were mostly too high, most of all in the magnets Fe and FeSn, at 1.7 and 2.6 times the measured."}, "notes": ["BoltzTraP2 interpolated the bands from 744 irreducible k-points. The sums over the Fermi surface are at 300 K, without spin–orbit coupling. The plasma frequency is Drude's, unscreened. All electrons are taken to have one mean free path λ, which isn't calculated. Correlations that make electrons heavier are left out."], "values": {"plasma_frequency_eV": 3.74, "rms_fermi_velocity_1e5_m_per_s": 3.39, "resistivity_times_mean_free_path_1e-16_ohm_m2": 13.0, "lowest_plasma_frequency_eV": 2.96, "highest_plasma_frequency_eV": 4.18, "resistivity_times_mean_free_path_along_best_axis_1e-16_ohm_m2": 10.9, "resistivity_times_mean_free_path_along_worst_axis_1e-16_ohm_m2": 18.5}, "structure": {"cell": {"a": 4.431, "b": 9.589, "c": 5.517}, "sites": [["Mo", "4b", 0.25, 0.1689, 0], ["Ir", "4b", 0.25, 0.1677, 0.4948], ["Ir", "4b", 0.25, 0.4199, 0.7508], ["Pt", "4b", 0.25, 0.4152, 0.2531]], "relaxed_in": "r²SCAN", "starting_structure": "a calculated one from the Open Quantum Materials Database"}, "ground_state": {"method": "r²SCAN", "program": "dft", "energy_above_hull_meV_per_atom": 76, "magnetic_order": "none"}, "notes_on_the_results": {"notes": ["The plasma frequency is 4.18 eV along c, 3.96 along b and 2.96 along a, with a root mean square of 3.74. On their own k-mesh, these sums have 0.68 states per eV and atom at the Fermi level.", "The resistivity times λ is 10.9 × 10⁻¹⁶ Ω m² along c, 11.9 along b and 18.5 along a, with a harmonic mean of 13.0."]}, "run_times": {"this_property": ["r²SCAN single point with band energies (8 atoms, 360 k-points, bands at 120 k-points): 34 s on 4 vCPUs (Intel Xeon).", "r²SCAN single point with band energies, 4 runs (8 atoms, 360 k-points): from 14 s (bands at 295 k-points) to 31 s (bands at 744 k-points) on 16 vCPUs, summing to 96 s.", "BoltzTraP2, band interpolation and Boltzmann transport, 3 runs (8 atoms, 9 bands): from 6 s (120 irreducible k-points) to 9 s (295 irreducible k-points) on 4 vCPUs (Intel Xeon), summing to 23 s.", "Together these used 29 vCPU-minutes."]}}